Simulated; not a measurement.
{"formula": "Rb3TaTe4", "space_group": "I-43m", "property": "orbital make-up of the electronic states", "method": {"name": "r²SCAN+rVV10, with Löwdin's projections of the states", "program": "our DFT code", "known_error": "In our tests on 61 crystals, our DFT code and VASP agreed within 0.05 eV on a centre and 1 point on a share nine times in ten, but another choice of orbitals often changes a share by 10 to 60% of itself, and typically moves a centre by 0.1 eV, or by 0.3 for an early metal's d and 0.7 for a metal's p."}, "notes": ["Our DFT code projects the states on free atoms' orbitals, made orthogonal by Löwdin's method, and our own script averages over energy, so counts and shares are approximate.", "A shell's centre is the mean energy of the middle 80% of its filled states, over all its element's atoms, and its marks are the means around their 10% and 90% points. Its count includes its share of the bonds, so a formally empty shell has one too.", "Energies are from the valence-band top, and states are counted down to −17 eV. A shell may have gaps between its marks, so its centre is a mean and needn't be a level. Weight in a distant band can pull a mark far out, and the centre too.", "The shares of the highest filled and the lowest empty state are means over any states that are degenerate with them. Those within 0.3 eV can differ, since a flatter band nearby can outweigh that state.", "The rest of the states lies in shells that aren't named, such as most elements' outer s, or in no orbital, as between the atoms. Most metals' empty p shells aren't projected on, so their neighbours' counts and shares take in part of that weight.", "These states are calculated without spin–orbit coupling, which would split Rb 4p, Ta 5d and Te 5p.", "The remaining notes are on the crystal's structure and ground state.", "The gap in r²SCAN+rVV10 is typically 20 to 30% too narrow, by our tests.", "With spin–orbit coupling a gap in r²SCAN+rVV10 is usually too narrow, so it needn't be nearer the real one than the gap without."], "caution": "The crystal's structure or ground state is in some doubt; see the notes after the results.", "structure": {"cell": {"a": 8.732}, "sites": [["Rb", "6b", 0, 0.5, 0.5], ["Ta", "2a", 0, 0, 0], ["Te", "8c", 0.1736, 0.1736, 0.1736]], "relaxed_in": "r²SCAN+rVV10", "starting_structure": "a calculated one, made by putting other elements into a structure from the Materials Project or the Crystallography Open Database and relaxing it with the learned potential PET-OMat"}, "values": {"filled_shells": {"Rb 4p": {"electrons_per_atom": 6.0, "centre_eV": -10.98, "lower_mark_eV": -11.2, "upper_mark_eV": -10.6}, "Ta 5d": {"electrons_per_atom": 3.7, "centre_eV": -1.8, "lower_mark_eV": null, "upper_mark_eV": -1.2}, "Te 5s": {"electrons_per_atom": 1.8, "centre_eV": -9.81, "lower_mark_eV": -10.8, "upper_mark_eV": -8.9}, "Te 5p": {"electrons_per_atom": 4.8, "centre_eV": -1.33, "lower_mark_eV": -2.5, "upper_mark_eV": -0.4}}, "shares_within_0.3_eV_of_the_valence_band_top_percent": {"Te 5p": 96, "Ta 5d": 1, "the rest": 3}, "shares_within_0.3_eV_of_the_conduction_band_bottom_percent": {"Ta 5d": 64, "Te 5p": 16, "Te 5s": 1, "the rest": 19}, "shares_of_the_highest_filled_state_percent": {"Te 5p": 98, "the rest": 2}, "shares_of_the_lowest_empty_state_percent": {"Ta 5d": 68, "Te 5p": 8, "the rest": 24}}, "ground_state": {"method": "r²SCAN+rVV10", "program": "our DFT code", "energy_above_hull_meV_per_atom": 42, "magnetic_order": "none"}, "notes_on_the_results": {"notes": ["Part of Ta 5d lies far down, among the s bands, which pull its lower mark down to −5.2 eV, so that isn't given as a value.", "The highest energy at which Rb 4p holds most of the states is −10.83 eV, and the next band begins 0.35 eV above that.", "The remaining notes are on the crystal's structure and ground state.", "The crystal lies 42 meV per atom above another structure of this formula, one built by analogy with a form of Rb₃TaO₄, in space group Pnma."]}, "run_times": {"this_property": ["Our DFT code, r²SCAN+rVV10 single point with density of states (8 atoms, 4×4×4 k-mesh, 9×9×9 k-mesh for the density of states): 33 s on 16 vCPUs (Intel Xeon)."]}}